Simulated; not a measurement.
{"formula": "MnCoSi2", "space_group": "P4/mmm", "property": "orbital make-up of the electronic states", "method": {"name": "r²SCAN, with Löwdin's projections of the states", "program": "our DFT code", "known_error": "In our tests on 61 crystals, our DFT code and VASP agreed within 0.05 eV on a centre and 1 point on a share nine times in ten, but another choice of orbitals often changes a share by 10 to 60% of itself, and typically moves a centre by 0.1 eV, or by 0.3 for an early metal's d and 0.7 for a metal's p."}, "notes": ["Our DFT code projects the states on free atoms' orbitals, made orthogonal by Löwdin's method, and our own script averages over energy, so counts and shares are approximate.", "A shell's centre is the mean energy of the middle 80% of its filled states, over all its element's atoms, and its marks are the means around their 10% and 90% points. Its count includes its share of the bonds, so a formally empty shell has one too.", "Energies are from the Fermi level, and states are counted down to −12 eV, or −17 for Si 3p. A shell may have gaps between its marks, so its centre is a mean and needn't be a level. Weight in a distant band can pull a mark far out, and the centre too.", "Densities of states are of both spins, and are converged to about 5%, except beside narrow peaks and in dips. Those at the Fermi level are averaged over about 0.1 eV, so beside a steep edge they take in its tail.", "The rest of the states lies in shells that aren't named, such as most elements' outer s, or in no orbital, as between the atoms. Most metals' empty p shells aren't projected on, so their neighbours' counts and shares take in part of that weight.", "The remaining notes are on the crystal's structure and ground state.", "r²SCAN puts the magnetic metals Cr, Fe and Co too low in energy beside many of their compounds, so one that has been made can seem unstable, most of all where that element is among its competing phases."], "caution": "The crystal's structure or ground state is in some doubt; see the notes after the results.", "structure": {"cell": {"a": 3.854, "c": 2.788}, "sites": [["Mn", "1a", 0, 0, 0], ["Co", "1c", 0.5, 0.5, 0], ["Si", "2e", 0, 0.5, 0.5]], "relaxed_in": "r²SCAN", "starting_structure": "a calculated one from the Alexandria database"}, "values": {"filled_shells": {"Mn 3d": {"electrons_per_atom": 6.3, "centre_eV": -2.13, "lower_mark_eV": -5.7, "upper_mark_eV": -0.7}, "Co 3d": {"electrons_per_atom": 8.1, "centre_eV": -2.69, "lower_mark_eV": -5.5, "upper_mark_eV": -1.3}, "Si 3p": {"electrons_per_atom": 2.8, "centre_eV": -5.83, "lower_mark_eV": -10.3, "upper_mark_eV": -2.1}}, "states_at_the_fermi_level_per_eV_per_atom": 0.15, "mean_states_per_eV_per_atom_in_ranges_from_the_fermi_level": {"−1.5 to 0 eV": 0.69, "−0.3 to 0 eV": 0.17, "0 to 0.3 eV": 0.2, "0 to 1.5 eV": 0.52}, "shares_at_the_fermi_level_percent": {"Mn 3d": 36, "Co 3d": 25, "Si 3p": 16, "the rest": 23}, "states_at_the_fermi_level_per_eV_per_atom_of_its_element": {"Mn 3d": 0.22, "Co 3d": 0.15, "Si 3p": 0.047}}, "ground_state": {"method": "r²SCAN", "program": "our DFT code", "energy_above_hull_meV_per_atom": 99, "magnetic_order": "ferromagnetic", "kind_of_order_is_decided_in_this_method": false}, "notes_on_the_results": {"notes": ["Within 1.5 eV of the Fermi level the density of states, per eV and atom and averaged over about 0.1 eV, is highest (1.17) at −1.05 eV. It stays above half of that from −2.88 to −0.53 eV, which reaches beyond those 1.5 eV. Within 1.5 eV of the Fermi level it is lowest (0.15) at the Fermi level.", "The remaining notes are on the crystal's structure and ground state.", "Another structure of this formula, one from the Materials Project in space group P2_1, lies 47 meV per atom below the crystal.", "The magnetic order is undecided, since the lowest states are too close to rank with confidence. DFT often gives a metal weak moments that the real one lacks, so this one's may not be real."]}, "run_times": {"this_property": ["Our DFT code, r²SCAN single point with density of states (4 atoms, 1,053 k-points, 6,647-point k-mesh for the density of states, spin-polarised): 36 s on 4 vCPUs (AMD EPYC)."]}}